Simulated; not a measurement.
{"formula": "CsBa2SnS4", "space_group": "Cmcm", "property": "plasma frequency and Fermi velocity", "method": {"name": "r²SCAN+rVV10", "program": "The DFT code and BoltzTraP2 26.3.1", "known_error": "In our tests on 28 metals, its plasma frequencies missed the measured ones by 13% in the median and were mostly too high, most of all in the magnets Fe and FeSn, at 1.7 and 2.6 times the measured."}, "notes": ["BoltzTraP2 interpolated the bands from 218 irreducible k-points. The sums over the Fermi surface are at 300 K, without spin–orbit coupling. The plasma frequency is Drude's, unscreened. All electrons are taken to have one mean free path λ, which isn't calculated. Correlations that make electrons heavier are left out."], "caution": "Some of these results are doubtful; see the notes after them.", "structure": {"cell": {"a": 4.692, "b": 15.336, "c": 15.051}, "sites": [["Cs", "4c", 0, 0.1091, 0.25], ["Ba", "8f", 0, 0.3723, 0.042], ["Sn", "4c", 0, 0.8479, 0.25], ["S", "4a", 0, 0, 0], ["S", "4c", 0, 0.4159, 0.25], ["S", "8f", 0, 0.2524, 0.6232]], "relaxed_in": "r²SCAN+rVV10", "starting_structure": "a calculated one from the Alexandria database"}, "values": {"plasma_frequency_eV": 2.2, "rms_fermi_velocity_1e5_m_per_s": 11.0, "resistivity_times_mean_free_path_1e-16_ohm_m2": 112, "lowest_plasma_frequency_eV": 0.03, "highest_plasma_frequency_eV": 3.81, "resistivity_times_mean_free_path_along_best_axis_1e-16_ohm_m2": 37.2, "resistivity_times_mean_free_path_along_worst_axis_1e-16_ohm_m2": null}, "ground_state": {"method": "r²SCAN+rVV10", "program": "dft", "energy_above_hull_meV_per_atom": 69, "magnetic_order": "none"}, "notes_on_the_results": {"notes": ["The plasma frequency is 3.81 eV along a, 0.09 along c and 0.03 along b, with a root mean square of 2.20. On their own k-mesh, these sums have 0.052 states per eV and atom at the Fermi level.", "The resistivity times λ is 37.2 × 10⁻¹⁶ Ω m² along a, 67000 along c and over 100000 along b, with a harmonic mean of 112. A product of over 999 isn't given as a value, since it is only rough, and the k-mesh's noise can make it far too low.", "A plasma frequency under 0.2 eV may be mostly the k-mesh's noise.", "Its free electrons move almost only along one direction. Such a metal often opens a gap by a Peierls distortion, which needs a larger cell or less symmetry than the relaxation allows."]}, "run_times": {"this_property": ["r²SCAN+rVV10 single point with band energies, 5 runs (16 atoms, 80 k-points): from 11 s (bands at 40 k-points) to 64 s (bands at 218 k-points) on 16 vCPUs, summing to 3.1 min.", "BoltzTraP2, band interpolation and Boltzmann transport, 3 runs (16 atoms, 2 bands): from 2 s (40 irreducible k-points) to 3 s (218 irreducible k-points) on 4 vCPUs (AMD EPYC), summing to 7 s.", "Together these used 50 vCPU-minutes."]}}